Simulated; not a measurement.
{"film": "amorphous In–Si oxide (In:Si = 14:1)", "defect": "a proton", "series": "Protons in whole cells of amorphous oxides, from film to film", "method": "Plane-wave PAW DFT in our DFT code, at the one k-point (¼, ¼, ¼) and at the film's own fixed lattice. r²SCAN found the structures, with the middle of a smooth cutoff at 330 eV in the searches and then at 540 eV. HSE06, DD-PBE0 and HISS are single points at those structures, at 510 eV. DD-PBE0 has 1/ε∞ = 0.252 of exact exchange, by the film's calculated ε∞, and HISS is a double range-separated hybrid. An even number of electrons was relaxed without spin, and then tested for a lower magnetic state in r²SCAN, but not in the hybrids. \"HSE06, relaxed\" has each structure converged again in HSE06. The search alone was at the k-point (½, ½, ½). A site is named by the metals about its O in the perfect film. The proton was relaxed from three starts on every O, and from more on the lower ones, with no anneal of the film. The hydride was relaxed in holes throughout the cell, and again about the lowest. A minimum or a hop wasn't kept if its atoms that move over 0.5 Å are 20 or more, and form a chain across the cell, and so join their own images. A glass can relax for good when it's disturbed. So at low or limiting minima the defect was undone and the film relaxed, and any gain of over 0.05 eV was added back there, and at each minimum that is nearer to that film than to the first. That test can miss a gain, so a low site may still owe some of its depth to one. It can also find a gain that a form hadn't taken, which puts that form too high. At −1, H was also searched throughout the cell as a hydroxyl beside two electrons that metals trap, mostly by drawing two metals together as the O between them made way, or by making room for a lone pair on any Sn, Sb or Ge. That search was at (¼, ¼, ¼), and passed over any form whose undoing left the glass itself lower. Each such form has its own correction for images. It had no hops, so how fast it arises is unknown. Hops between those minima were then tried in rounds, the likeliest to carry the flow first, by nudged elastic bands or from guessed saddles, and each saddle was converged and relaxed down both sides. It gets the lesser of their gains, and lies no lower than either. A converged elastic band also joins its own ends, at its top, and a low one that failed to was run longer, with twice the images. A band can step over a narrow saddle or a gain, or pass through a minimum or a hop that spans the cell, and so may join its ends too low. The search paired only minima whose O lie within 3.5 Å in the perfect film, and tried at most two hops between two O. But the film can shift two O together, so a last stage also allowed pairs whose O lie further apart, and any hop that was guessed to be low. It tried those that were likely to lower the way across, in up to six rounds. The long-range barrier is the top of the lowest way that was found from a site to its own periodic image, over the cell's lowest site, without the zero-point energy. The diffusivity D is that of one defect in equilibrium on the whole periodic network, as the mean of three axes. The search aims at the lowest way in any direction, so D is often that of one channel, which repeats from cell to cell. Rates are from harmonic transition-state theory with quantum modes and no thermal expansion, times Skodje and Truhlar's tunnelling factor for a parabolic barrier. A prefactor is one saddle's rate divided by exp(−barrier/kT), so it includes the zero-point energy, which the barrier leaves out. Every method's rate has r²SCAN's prefactor, in which any other mode within 15 cm⁻¹ of zero counts as 15. The modes are the whole cell's, at the search's settings. A site's share of the time includes its vibrations' free energy, and a rate from the lowest site counts only for that site's share. Only the sites and saddles that matter most were converged at 540 eV, and have their own hybrids and modes. The rest keep the search's energies, moved as those moved on average, though a hybrid can reorder them by a few tenths of an eV. A step's free energy is never taken as lower than that of either end. Where unconverged minima more than halved D in that way, the weightiest were converged too. A missed hop would make D too low, and a missed deeper site too high. A real film also has rarer and deeper sites than one cell, and other defects that trap, so fewer defects should move more slowly there. A formation energy has the Fermi level at the same method's conduction edge, with the atoms at rest, counts O from ½O₂ and H from ½H₂, and has Kumagai and Oba's correction for a charge's images, as the mean over the cell's converged structures at that charge. The level is the Fermi level at which the lowest forms that were found at the two charges tie, wherever they lie in the cell. It's counted from that edge, so one in the gap is negative. D at the edge is for the Fermi level at the conduction edge, if the proton freely becomes the cell's lowest hydride or, where that was searched, its lowest hydroxyl beside two trapped electrons, which are assumed not to move. It counts H's own three modes in each. A hydride can in fact hop, which may raise it by several decades where the (+1/−1) level is in the gap, while a lower form at −1 would lower it. A metal counts as bonded to O and to H within 2.65 and 2.45 Å for In and 2.15 and 1.95 Å for Si. A bond to O is broken or made if it passes that by 0.15 Å on both sides.", "film's_making": "The film is modelled by 6 cubic and periodic cells of 152 atoms, with no surface and no hydrogen of their own. They're fully oxidised (In at +3, Si at +4), so no cation dopes them, and they have no carriers. A learned potential cooled each from a melt, at 30 K/ps from 1,900 to 700 K, at no pressure. Its cations began mixed at random, and cells so small can't show whether they would separate. 1 more of this film's cells was dropped for beginning to crystallise. r²SCAN relaxed the cells to zero pressure, though a cube keeps a shear stress, mostly of 1 to 2 GPa, and aged them: it put a vacancy (neutral, and +2) or a proton at each O, or a hydride beside each metal atom, relaxed, undid that and relaxed again, and kept forms that were over 0.04 eV lower with no O–O or metal–metal bond. A wider search can still find lower ones. A sputtered or ALD film isn't made so, and its structure may differ.", "known_errors": "The following tests are of the same methods in amorphous In–Ga–Zn oxides, and not in this film. In six cells of different compositions, r²SCAN's search went on with more starts at every O and about 70% more hops, but within its limits on which minima it pairs. That moved the barrier by at most 0.04 eV (3%), and D at 300 °C by at most 0.4 of a decade. An anneal by a learned potential, of 32 ps at up to 900 K, then led to a deeper site in two, by 0.12 and 0.18 eV (9 and 15% of the barrier, and about a decade in D), or in all six, by up to 0.5, if changes that span the cell count. In 14 cells the lowest site and the two weightiest saddles were converged again in a cell eight times as large, in r²SCAN at the lower cutoff and with no new search. The heights of 27 saddles moved by 0.12 eV (root mean square; 9% of the mean barrier), and by up to 0.3, while 1 didn't converge. None of those cells was of lowered density. Some of a site's depth in a hybrid may be a gain of the film's that r²SCAN lacks. The remaining tests were of single hops in such films. At the full cutoff and with opposite finite differences, 12 hops' r²SCAN prefactors moved by 0.08 of a decade (root mean square; 20%), but the harmonic approximation itself wasn't tested. At the same structures, 31 r²SCAN barriers differed in VASP by 0.05 eV (root mean square; 6%). Against the RPA at the same structures, 36 barriers of defects with H were on average 12% lower in r²SCAN, and 7 to 8% in HSE06 and DD-PBE0, while HISS's scattered by 12%. For 24 of bare vacancies, the root mean square difference was 5% in HSE06 and DD-PBE0, 10% in r²SCAN and 14% in HISS.", "lab_check": "Nothing that this method gives for defects in this film has been checked against measurements. Against six measured amorphous oxides with Sn or Mg, HSE06's gaps were on average 31% too narrow, and HISS's and DD-PBE0's 12 and 15% off (root mean squares). What follows is of the same method in oxides of In, Ga and Zn alone. For H⁺ in crystalline In₂O₃, HSE06's diffusivity at 450 °C was 6 times the measured one, within our bar of 30 times, but its activation energy was 44% (0.21 eV) too high, which misses our bar of 25%. In amorphous InGaZnO₄, HSE06's diffusivity (a geometric mean of eight cells) was off from four measured ones by a factor of 12 (from the logarithms' root mean square), within the bar of 30, being about 12 times too low at 100 °C and 19 times too high at 400. Its activation energy was 54% (0.44 eV) over the slope through those four, which misses the bar of 25%, and the other methods' were 46 to 68% over. The search was widened after the first comparison, in which HSE06 had a factor of 14 and 61%. The four are from one study, by way of a later paper's figure, of films rich in H whose ratio we took to be 1:1:1, and don't lie on one line: deuterium's slope up to 200 °C is 0.89 eV, and H's from 300 °C is 1.29. In crystalline ZnO, where we set no bar as measured slopes disagree, HSE06's diffusivity at 300 °C was about 85 times two measured ones, which traps may lower. Models of films' anneals and transistors' drift that were built on like calculations have missed their tests against measurements.", "cell": {"name": "cell 5", "atoms": "In56 Si4 O92", "side_Å": 12.67, "film's_density_g/cm³": 6.66, "defects_per_cm³": "5e+20"}, "search": "414 relaxations and 408 tried hops (3 of them in the last stage) gave 303 minima and 319 saddles that were kept. Of those, 6 sites and 12 tops were converged at 540 eV and kept, which in r²SCAN at 300 °C have 100% of the defect's time and 73% of the resistance. The main ones are given.", "lowest_sites": [{"site": "O 120 (In3)", "hydrogen": [{"nearest_O_Å": 1.057, "next_O_Å": 1.41, "between_those_O_Å": 2.46, "nearest_O's_metals": "In at 2.18 Å (5 O), In at 2.18 Å (6 O), In at 2.27 Å (5 O)", "Bader_charge_e": 0.64}], "film's_change": {"furthest_move": "O by 0.21 Å"}, "over_the_lowest_eV": {"r²SCAN": 0.0, "HSE06": 0.01, "DD-PBE0": 0.02, "HISS": 0.2, "HSE06, relaxed": 0.01}, "share_of_the_defect's_time_in_r²SCAN": {"100 °C": "38%", "400 °C": "29%"}}, {"site": "O 119 (In3)", "hydrogen": [{"nearest_O_Å": 1.05, "next_O_Å": 1.43, "between_those_O_Å": 2.46, "nearest_O's_metals": "In at 2.06 Å (6 O), In at 2.22 Å (6 O), In at 2.25 Å (6 O)", "Bader_charge_e": 0.64}], "film's_change": {"furthest_move": "O by 0.20 Å"}, "over_the_lowest_eV": {"r²SCAN": 0.0, "HSE06": 0.02, "DD-PBE0": 0.02, "HISS": 0.18, "HSE06, relaxed": 0.02}, "share_of_the_defect's_time_in_r²SCAN": {"100 °C": "30%", "400 °C": "24%"}}, {"site": "O 111 (In2Si)", "hydrogen": [{"nearest_O_Å": 0.971, "next_O_Å": 1.92, "between_those_O_Å": 2.55, "nearest_O's_metals": "In at 2.05 Å (5 O), In at 2.08 Å (6 O)", "Bader_charge_e": 0.6}], "film's_change": {"furthest_move": "O by 0.95 Å", "move_over_0.5_Å": "1 O", "bonds_broken": "1 Si–O"}, "over_the_lowest_eV": {"r²SCAN": 0.06, "HSE06": 0.0, "DD-PBE0": 0.0, "HISS": 0.0, "HSE06, relaxed": 0.0}, "share_of_the_defect's_time_in_r²SCAN": {"100 °C": "0%", "400 °C": "1%"}}, {"site": "O 120 (In3)", "hydrogen": [{"nearest_O_Å": 1.091, "next_O_Å": 1.33, "between_those_O_Å": 2.41, "nearest_O's_metals": "In at 2.16 Å (6 O), In at 2.17 Å (6 O), In at 2.23 Å (5 O)", "Bader_charge_e": 0.64}], "film's_change": {"furthest_move": "In by 0.70 Å", "move_over_0.5_Å": "1 In", "bonds_broken": "2 In–O", "bonds_made": "2 In–O"}, "over_the_lowest_eV": {"r²SCAN": 0.07, "HSE06": 0.15, "DD-PBE0": 0.16, "HISS": 0.41, "HSE06, relaxed": 0.13}, "share_of_the_defect's_time_in_r²SCAN": {"100 °C": "32%", "400 °C": "41%"}}], "lowest_way_across_in_r²SCAN": {"steps": 17, "sites": "O 89 (In3), O 109 (In3), O 108 (In3), O 132 (InSi), O 121 (In3), O 69 (In3), O 112 (In4), O 129 (In3), O 89 (In3)"}, "limiting_steps": [{"step": "the proton moves to another O, with its O–H bond whole at the top", "top": "a saddle", "sites": ["In3", "In3"], "H_moves_Å": 2.06, "film's_change": {"furthest_move": "In by 0.78 Å", "move_over_0.5_Å": "1 In and 2 O", "bonds_broken": "2 In–O", "bonds_made": "1 In–O"}, "hydrogen": [{"nearest_O_Å": 1.045, "next_O_Å": 1.49, "between_those_O_Å": 2.48, "nearest_O's_metals": "In at 2.17 Å (5 O), In at 2.18 Å (6 O), In at 2.34 Å (5 O)", "Bader_charge_e": 0.61}], "atoms_within_3.5_Å_of_the_moving_H_xyz": "H 0.00 0.00 0.00; O -0.20 -0.22 -1.00; O 0.16 0.89 1.18; In -2.20 0.50 -0.52; In 1.91 0.79 -1.08; O -2.18 -0.79 1.27; In -0.18 -0.49 2.65; O 2.46 -1.26 -0.84; In 0.73 -1.72 -2.28; O 0.30 -2.46 1.74; O 0.79 2.20 -2.33; In -1.05 2.41 2.04; O 2.28 2.50 -0.03", "imaginary_wavenumber_cm⁻¹": 84, "over_the_lowest_site_eV": {"r²SCAN": 1.3, "HSE06": 1.33, "DD-PBE0": 1.34, "HISS": 1.54}, "prefactor_from_r²SCAN's_lowest_site_THz": {"100 °C": 2.8, "200 °C": 2.9, "300 °C": 3.0, "400 °C": 3.0}, "share_of_the_network's_resistance_in_r²SCAN": {"100 °C": "72%", "400 °C": "29%"}, "notes": ["Here, a run in relaxed HSE06 failed."]}, {"step": "the proton moves to another O", "top": "a saddle", "sites": ["In3", "In3"], "H_moves_Å": 1.39, "film's_change": {"furthest_move": "In by 0.29 Å", "bonds_broken": "1 In–O"}, "hydrogen": [{"nearest_O_Å": 1.245, "next_O_Å": 1.26, "between_those_O_Å": 2.5, "nearest_O's_metals": "In at 2.19 Å (5 O), In at 2.24 Å (6 O), In at 2.31 Å (6 O)", "Bader_charge_e": 0.59}], "atoms_within_3.5_Å_of_the_moving_H_xyz": "H 0.00 0.00 0.00; O 0.96 -0.15 0.78; O -0.96 -0.04 -0.82; In 1.90 -1.09 -1.10; O 0.55 -2.50 -0.39; In -2.15 -1.44 0.26; In -1.24 1.17 2.16; O -1.25 -0.99 2.25; In 0.54 -2.14 1.73; O -1.23 2.68 0.64; O 2.47 0.98 -1.45; In -2.36 1.72 -0.92; In 2.15 1.09 2.14; O -3.01 0.67 1.02; In -0.52 0.07 -3.28; O -1.09 2.09 -2.57", "imaginary_wavenumber_cm⁻¹": 1215, "over_the_lowest_site_eV": {"r²SCAN": 1.31, "HSE06": 1.36, "DD-PBE0": 1.37, "HISS": 1.63, "HSE06, relaxed": 1.36}, "prefactor_from_r²SCAN's_lowest_site_THz": {"100 °C": 110.0, "200 °C": 44.0, "300 °C": 27.0, "400 °C": 21.0}, "share_of_the_network's_resistance_in_r²SCAN": {"100 °C": "4%", "400 °C": "16%"}, "sets_the_barrier_in": ["r²SCAN", "HSE06", "DD-PBE0", "HSE06, relaxed"]}, {"step": "the proton turns on its O", "top": "a saddle", "sites": ["In3"], "H_moves_Å": 2.64, "film's_change": {"furthest_move": "In by 0.89 Å", "move_over_0.5_Å": "1 In and 3 O", "bonds_broken": "1 In–O", "bonds_made": "2 In–O and 1 Si–O"}, "hydrogen": [{"nearest_O_Å": 0.961, "next_O_Å": 2.18, "between_those_O_Å": 3.07, "nearest_O's_metals": "In at 2.10 Å (6 O), In at 2.15 Å (6 O)", "Bader_charge_e": 0.54}], "atoms_within_3.5_Å_of_the_moving_H_xyz": "H 0.00 0.00 0.00; O -0.94 0.10 -0.20; O 1.99 -0.83 -0.33; In 1.22 -1.06 1.59; O 1.37 1.57 -0.99; In -0.69 1.89 -1.35; Si 1.87 0.01 -1.83; O 1.24 1.16 2.06; In -2.33 -0.37 1.30; O -0.64 -0.90 2.47; O 0.52 0.30 -2.75; O -0.78 -2.63 -1.85; O -2.33 0.72 -2.32; In 2.26 2.55 0.55; In -1.10 -0.91 -3.15", "imaginary_wavenumber_cm⁻¹": 362, "over_the_lowest_site_eV": {"r²SCAN": 1.4, "HSE06": 1.43, "DD-PBE0": 1.44, "HISS": 1.64, "HSE06, relaxed": 1.43}, "prefactor_from_r²SCAN's_lowest_site_THz": {"100 °C": 2.3, "200 °C": 3.0, "300 °C": 3.6, "400 °C": 4.3}, "share_of_the_network's_resistance_in_r²SCAN": {"100 °C": "3%", "400 °C": "5%"}}, {"step": "the proton moves to another O", "top": "a saddle", "sites": ["In3", "In4"], "H_moves_Å": 2.07, "film's_change": {"furthest_move": "In by 0.79 Å", "move_over_0.5_Å": "1 In and 2 O", "bonds_broken": "2 In–O", "bonds_made": "2 In–O"}, "hydrogen": [{"nearest_O_Å": 1.176, "next_O_Å": 1.28, "between_those_O_Å": 2.43, "nearest_O's_metals": "In at 2.11 Å (5 O), In at 2.26 Å (5 O), In at 2.31 Å (5 O)", "Bader_charge_e": 0.61}], "atoms_within_3.5_Å_of_the_moving_H_xyz": "H 0.00 0.00 0.00; O -0.92 0.40 -0.61; O 0.78 -0.74 0.71; In -1.92 -1.10 0.48; In 1.01 0.89 2.37; In -0.03 0.29 -2.73; O -0.73 -0.15 2.66; In 2.78 -1.13 0.28; O 1.67 2.33 1.07; In -2.46 1.92 0.05; O 0.75 2.11 -2.18; O -1.20 -2.94 -0.53; In 0.36 -2.17 2.49", "imaginary_wavenumber_cm⁻¹": 891, "over_the_lowest_site_eV": {"r²SCAN": 1.29, "HSE06": 1.33, "DD-PBE0": 1.33, "HISS": 1.53, "HSE06, relaxed": 1.33}, "prefactor_from_r²SCAN's_lowest_site_THz": {"100 °C": 140.0, "200 °C": 86.0, "300 °C": 65.0, "400 °C": 55.0}, "share_of_the_network's_resistance_in_r²SCAN": {"100 °C": "0%", "400 °C": "0%"}, "sets_the_barrier_in": ["HISS"]}], "long-range_barrier_eV": {"r²SCAN": 1.31, "HSE06": 1.36, "DD-PBE0": 1.37, "HISS": 1.53, "HSE06, relaxed": 1.36}, "its_range_across_methods": {"eV": 0.22, "percent_of_their_mean": 16}, "that_barrier_plus_the_lowest_site's_formation_energy_eV": {"r²SCAN": -0.48, "HSE06": -0.32, "DD-PBE0": 0.0, "HISS": 0.02, "HSE06, relaxed": -0.26}, "level_(+1/−1)_between_the_lowest_forms,_with_H⁻_alone_at_−1,_from_the_conduction_edge_eV": {"r²SCAN": 1.6, "HSE06": 1.48, "DD-PBE0": 1.17, "HISS": 1.18, "HSE06, relaxed": 1.43}, "that_level_with_the_lower_of_H⁻_and_a_hydroxyl_beside_two_trapped_electrons_eV": {"r²SCAN": 1.14, "HSE06": 1.07, "DD-PBE0": 0.77, "HISS": 0.83, "HSE06, relaxed": 1.03}, "methods_agree_on_that_one's_sign": true, "note_on_it": "In r²SCAN it rests on a shallow trap, whose electrons the band may take in a larger cell.", "diffusivity": {"100 °C": {"log10_of_D_in_cm²/s": {"r²SCAN": -19.4, "HSE06": -19.4, "DD-PBE0": -19.4, "HISS": -20.4, "HSE06, relaxed": -19.4}, "range_in_decades": 1.0, "log10_of_D_at_the_edge": "the same", "proton's_over_deuteron's_in_r²SCAN": 1.3}, "200 °C": {"log10_of_D_in_cm²/s": {"r²SCAN": -15.7, "HSE06": -15.6, "DD-PBE0": -15.7, "HISS": -16.4, "HSE06, relaxed": -15.6}, "range_in_decades": 0.8, "log10_of_D_at_the_edge": "the same", "proton's_over_deuteron's_in_r²SCAN": 1.3}, "300 °C": {"log10_of_D_in_cm²/s": {"r²SCAN": -13.3, "HSE06": -13.2, "DD-PBE0": -13.2, "HISS": -13.9, "HSE06, relaxed": -13.2}, "range_in_decades": 0.7, "log10_of_D_at_the_edge": "the same", "proton's_over_deuteron's_in_r²SCAN": 1.3}, "400 °C": {"log10_of_D_in_cm²/s": {"r²SCAN": -11.6, "HSE06": -11.5, "DD-PBE0": -11.5, "HISS": -12.1, "HSE06, relaxed": -11.5}, "range_in_decades": 0.6, "log10_of_D_at_the_edge": "the same", "proton's_over_deuteron's_in_r²SCAN": 1.3}}, "Arrhenius_fit_of_D": {"activation_energy_eV": {"r²SCAN": 1.31, "HSE06": 1.31, "DD-PBE0": 1.31, "HISS": 1.38, "HSE06, relaxed": 1.3}, "log10_of_D0_in_cm²/s": {"r²SCAN": -1.8, "HSE06": -1.7, "DD-PBE0": -1.7, "HISS": -1.7, "HSE06, relaxed": -1.7}}, "notes": ["The defect was undone at 72 minima of charge +1, and the film gained under 0.05 eV at each.", "At 1 of the converged sites and tops the run in relaxed HSE06 failed or moved away, so the HSE06 single point stands in, plus the others' mean change on relaxing."], "run_times": ["rough r²SCAN relaxations of a search, in our DFT code, 78 runs (152 atoms): 32 to 533 s each on 4 vCPUs (AMD EPYC, Intel Xeon).", "rough r²SCAN searches for saddles, from guesses or nudged elastic bands, with their descents, in our DFT code, 405 runs (153 atoms): 78 to 4,062 s each on 4 vCPUs (AMD EPYC, Intel Xeon).", "rough r²SCAN nudged elastic bands with twice the images, and their saddles and descents, in our DFT code (153 atoms): 461 s on 8 vCPUs (AMD EPYC).", "r²SCAN relaxation and single point, in our DFT code, 6 runs (153 atoms): 146 to 489 s each on 8 vCPUs (AMD EPYC, Intel Xeon).", "single points in HSE06, DD-PBE0, HISS, with the search for lower states, in our DFT code, 18 runs (153 atoms): 38 to 78 s each on one H100.", "HSE06 relaxation and single point, in our DFT code, 6 runs (153 atoms): 21 to 31 s each on one H100.", "the whole cell's rough r²SCAN force constants, by finite differences, in our DFT code, 18 runs (153 atoms): 99 to 137 s each on one H100.", "r²SCAN saddle search and single point, in our DFT code, 12 runs (153 atoms): 157 to 729 s each on 8 vCPUs (AMD EPYC, Intel Xeon).", "HSE06 saddle search and single point, in our DFT code, 11 runs (153 atoms): 26 to 46 s each on one H100.", "the molecule H₂ in each method, in our DFT code (2 atoms): 55 s on one H200."]}